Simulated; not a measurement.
{"formula": "ZnBeTe2", "space_group": "Pmn2_1", "property": "Pockels effect", "method": {"name": "r²SCAN perturbation theory for χ⁽²⁾, the Raman tensors and the Born charges, and r²SCAN+rVV10 finite displacements for the vibrations at Γ, in a clamped cell at 0 K and at low optical frequency", "program": "The DFT code, with our own scripts for combining those by Veithen, Gonze and Ghosez's formula", "known_error": "In our tests on ten bulk crystals with gaps over 1.5 eV in r²SCAN, a main entry was typically 16% from the measured one and 0.6 to 1.3 times it, but three or four times off against films of AlN and GaN, and other entries were rougher."}, "notes": ["r is in Voigt's notation, with x, y and z along a, b and c. Symmetry gives the entries that aren't listed, and all change sign in the inverted crystal.", "Each largest value is over all polarisations of the light and directions of the field. The field's sense, which isn't given, is the one that makes r positive, and its parts' signs follow that.", "A field E changes the refractive index n by −n³rE/2.", "A direction in square brackets is a lattice vector's.", "The values leave out spin–orbit coupling.", "The remaining notes are on the crystal's structure and ground state.", "The gap in r²SCAN+rVV10 is typically 20 to 30% too narrow, by our tests.", "With spin–orbit coupling a gap in r²SCAN+rVV10 is usually too narrow, so it needn't be nearer the real one than the gap without."], "structure": {"cell": {"a": 4.134, "b": 8.298, "c": 5.859}, "sites": [["Zn", "2a", 0, 0.1342, 0], ["Be", "2a", 0, 0.6169, 0.0014], ["Te", "2a", 0, 0.3887, 0.2672], ["Te", "2a", 0, 0.8625, 0.229]], "relaxed_in": "r²SCAN+rVV10", "starting_structure": "a calculated one from the Alexandria database"}, "values": {"largest_r_pm_per_V": 1.9, "largest_n3r_pm_per_V": 38.6, "largest_n3r_over_the_permittivity_along_the_field_pm_per_V": 4.13, "of_the_largest_r": {"light_polarised": "along [011]", "field": "along [011]", "electrons_part_pm_per_V": 2.17, "ions_part_pm_per_V": -0.26, "clamped_permittivity_along_the_field": 9.36, "vibrations_that_give_most": [{"frequency_cm-1": 446, "part_pm_per_V": -0.28, "kinetic_energy": "96% on Be"}, {"frequency_cm-1": 127, "part_pm_per_V": 0.12, "kinetic_energy": "94% on Te"}, {"frequency_cm-1": 91, "part_pm_per_V": 0.1, "kinetic_energy": "69% on Te and 29% on Zn"}]}, "r_pm_per_V": {"r23": -1.67, "r42": -1.64, "r51": 1.54, "r13": 1.51, "r33": 0.02}, "electrons_parts_pm_per_V": {"r23": -1.86, "r42": -1.9, "r51": 1.79, "r13": 1.8, "r33": 0.04}, "ions_parts_pm_per_V": {"r23": 0.19, "r42": 0.26, "r51": -0.25, "r13": -0.28, "r33": -0.02}, "refractive_indices_for_light_polarised": {"along a": 2.702, "along b": 2.737, "along c": 2.708}}, "ground_state": {"method": "r²SCAN+rVV10", "program": "dft", "energy_above_hull_meV_per_atom": 13, "magnetic_order": "none"}, "notes_on_the_results": {"notes": ["The electrons' response keeps r²SCAN's own gap, which is about 2.3 eV on its k-mesh, though a mesh can miss the band edges. The cell is clamped, as above its acoustic resonances, so the part that a piezoelectric strain adds is left out.", "The product n³r is largest for about the same light and field as r.", "The ratio of n³r to the clamped permittivity along the field is largest for about the same light and field as r."]}, "run_times": {"this_property": ["r²SCAN DFPT Raman tensors and χ⁽²⁾ with their ground state (8 atoms, 72 k-points, 528-point k-mesh for the density and further k-points of its own for the field's response): 4.6 min on 16 vCPUs (AMD EPYC).", "r²SCAN+rVV10 finite-difference Γ-point phonons with their ground state (8 atoms, 80 k-points): 52 s on 16 vCPUs (AMD EPYC).", "r²SCAN DFPT permittivity and Born charges with their ground state (8 atoms, 80 k-points, 350-point k-mesh for the density and further k-points of its own for the field's response): 47 s on 16 vCPUs (AMD EPYC).", "Together these used 1.7 vCPU-hours."]}}